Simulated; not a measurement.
{"formula": "La2MgCSb", "space_group": "P4/mmm", "property": "orbital make-up of the electronic states", "method": {"name": "r²SCAN, with Löwdin's projections of the states", "program": "our DFT code", "known_error": "In our tests on 61 crystals, our DFT code and VASP agreed within 0.05 eV on a centre and 1 point on a share nine times in ten, but another choice of orbitals often changes a share by 10 to 60% of itself, and typically moves a centre by 0.1 eV, or by 0.3 for an early metal's d and 0.7 for a metal's p."}, "notes": ["Our DFT code projects the states on free atoms' orbitals, made orthogonal by Löwdin's method, and our own script averages over energy, so counts and shares are approximate.", "A shell's centre is the mean energy of the middle 80% of its filled states, over all its element's atoms, and its marks are the means around their 10% and 90% points. Its count includes its share of the bonds, so a formally empty shell has one too.", "Energies are from the Fermi level, and states are counted down to −12 eV, or −17 for La 5d, C 2p, Sb 5s and Sb 5p. A shell may have gaps between its marks, so its centre is a mean and needn't be a level. Weight in a distant band can pull a mark far out, and the centre too.", "Densities of states are of both spins, and are converged to about 5%, except beside narrow peaks and in dips. Those at the Fermi level are averaged over about 0.1 eV, so beside a steep edge they take in its tail.", "The rest of the states lies in shells that aren't named, such as most elements' outer s, or in no orbital, as between the atoms. Most metals' empty p shells aren't projected on, so their neighbours' counts and shares take in part of that weight.", "The d shell of La is wide enough to take in part of the neighbours' states, so its weight in the filled states and at the Fermi level can be too high.", "The f shell of La is empty in the free atom, so its count is mixed in from other states, and its weight in the filled states and at the Fermi level depends much on the projection.", "These states are calculated without spin–orbit coupling, which would split Sb 5p."], "structure": {"cell": {"a": 5.313, "c": 4.407}, "sites": [["La", "2e", 0, 0.5, 0.5], ["Mg", "1a", 0, 0, 0], ["C", "1b", 0, 0, 0.5], ["Sb", "1c", 0.5, 0.5, 0]], "relaxed_in": "r²SCAN", "starting_structure": "a calculated one from the Alexandria database"}, "values": {"filled_shells": {"La 5d": {"electrons_per_atom": 2.1, "centre_eV": null, "lower_mark_eV": null, "upper_mark_eV": -0.5}, "La 4f": {"electrons_per_atom": 0.2, "centre_eV": -1.77, "lower_mark_eV": -4.8, "upper_mark_eV": -0.3}, "C 2p": {"electrons_per_atom": 3.5, "centre_eV": -2.27, "lower_mark_eV": -4.1, "upper_mark_eV": -1.0}, "Sb 5s": {"electrons_per_atom": 1.5, "centre_eV": -9.54, "lower_mark_eV": -9.8, "upper_mark_eV": -9.0}, "Sb 5p": {"electrons_per_atom": 3.8, "centre_eV": -2.78, "lower_mark_eV": -3.9, "upper_mark_eV": -1.9}}, "states_at_the_fermi_level_per_eV_per_atom": 0.38, "mean_states_per_eV_per_atom_in_ranges_from_the_fermi_level": {"−1.5 to 0 eV": 0.33, "−0.3 to 0 eV": 0.32, "0 to 0.3 eV": 0.49, "0 to 1.5 eV": 0.81}, "shares_at_the_fermi_level_percent": {"La 5d": 61, "La 4f": 11, "C 2p": 10, "Sb 5p": 4, "Sb 5s": 1, "the rest": 15}, "states_at_the_fermi_level_per_eV_per_atom_of_its_element": {"La 5d": 0.57, "La 4f": 0.1, "C 2p": 0.18, "Sb 5s": 0.011, "Sb 5p": 0.071}}, "ground_state": {"method": "r²SCAN", "program": "our DFT code", "energy_above_hull_meV_per_atom": 114, "magnetic_order": "none"}, "notes_on_the_results": {"notes": ["Part of La 5d lies far down, among the s bands, which pull its lower mark down to −8.0 eV, and can pull its centre too, which comes out at −2.79 eV, so neither is given as a value.", "Within 1.5 eV of the Fermi level the density of states, per eV and atom and averaged over about 0.1 eV, is highest (1.15) at the upper end of that range. Within 1.5 eV of the Fermi level it is lowest (0.21) at −0.40 eV."]}, "run_times": {"this_property": ["Our DFT code, r²SCAN single point with density of states (5 atoms, 392 k-points, 2,535-point k-mesh for the density of states): 38 s on 4 vCPUs (Intel Xeon)."]}}